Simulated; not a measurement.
{"formula": "KCeZnSe3", "space_group": "Cmcm", "property": "magnetic ground state among collinear orders", "method": {"name": "r²SCAN+rVV10", "program": "dft", "known_error": "On compounds of Ce, Yb and the actinides in our tests, it told rightly whether a magnet has a net moment or is an antiferromagnet in 29 of 41, and gave moments to 30 of 43 that have no magnetic order. Its competing phases and elements may have used any of our builds. Put on one zero, their energies agreed within 0.13 meV per atom in nine of ten, but about one magnetic run in fifty ended in another state."}, "notes": ["The moments are spins alone, and a site's is that within a sphere whose radius is about 0.4 of its atom's shortest bond.", "r²SCAN leaves the 4f electron of trivalent Ce at the Fermi level, which can make an insulator a metal. A partly filled 4f shell has several states in r²SCAN, and a calculation can end in one that is up to 0.1 eV per atom above the lowest.", "The moment on Ce is the spin alone, without the orbital moment, which opposes the spin and is usually larger."], "caution": "Some of these results are doubtful; see the notes after them.", "values": {"magnetic_order": "antiferromagnetic", "kind_of_order_is_decided_in_this_method": false, "net_moment_μB_per_formula_unit": 0.0, "site_moments_μB": {"Ce": [1.01, -1.01]}, "list_of_orders": [{"order": "the ground state's order (spins opposed in all of the Ce–Ce pairs at 4.23 Å, all at 5.66 Å and half at 7.44 Å)", "energy_meV_per_magnetic_atom": -1.0}, {"order": "spins opposed in all of the Ce–Ce pairs at 4.23 Å, half at 5.66 Å and half at 7.44 Å", "energy_meV_per_magnetic_atom": -0.8}, {"order": "spins opposed in all of the Ce–Ce pairs at 4.23 Å, none at 5.66 Å and half at 7.44 Å", "energy_meV_per_magnetic_atom": -0.6}, {"order": "spins opposed in half of the Ce–Ce pairs at 4.23 Å, none at 5.66 Å and 1/4 at 7.44 Å", "energy_meV_per_magnetic_atom": -0.3}, {"order": "parallel spins", "energy_meV_per_magnetic_atom": 0}]}, "structure": {"cell": {"a": 4.234, "b": 14.258, "c": 11.321}, "sites": [["K", "4c", 0, 0.2542, 0.25], ["Ce", "4a", 0, 0, 0], ["Zn", "4c", 0, 0.5381, 0.25], ["Se", "4c", 0, 0.9343, 0.25], ["Se", "8f", 0, 0.3668, 0.5723]], "relaxed_in": "r²SCAN+rVV10", "starting_structure": "a calculated one from the Open Quantum Materials Database"}, "ground_state": {"method": "r²SCAN+rVV10", "program": "dft", "energy_above_hull_meV_per_atom": 26}, "notes_on_the_results": {"notes": ["By their coarse meshes of k-points, the list's energies can be several meV off.", "The magnetic order is undecided, since the lowest states are too close to rank with confidence. One of them has a net moment of 1.0 μB per formula unit, and the values are for another. Spins are opposed in all of the Ce–Ce pairs at 4.23 Å and in all at 5.66 Å. The spins form alternating (112) layers, 3.3 Å apart. The pairs that Se bridges at over 140° are Ce–Se–Ce at 5.66 Å (143°), all opposed.", "This is the lowest state found from 11 collinear starts. The list's distances and energies, per Ce, are from rougher runs with fewer k-points, on the structure relaxed from parallel spins. With the full k-points, and relaxed only where that promised a gain, this state lies 0.4 meV per Ce below parallel spins. Relaxing this order promised next to no gain, so its structure is the one to which the parallel start relaxed. The gap depends on the order: in r²SCAN+rVV10 and on the same k-points, another state, with a net moment of 1.0 μB per formula unit, has a gap that is 0.12 eV narrower. The list leaves out further states, from 0.0 up.", "Beside the open 4f shell of trivalent Ce, the gap in r²SCAN+rVV10 usually opens at the 4f levels, and one of this size was typically a third of HSE06's in our tests."]}}